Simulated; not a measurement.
{"material": "amorphous Hf₆₄Sc₂₈Al₈ oxynitride with 22% N", "nominal_atomic_percent": {"Al": 3.03, "Hf": 24.25, "N": 13.67, "O": 48.45, "Sc": 10.61}, "how_its_cells_were_made": "The learned potential PET-MAD-S 1.6 cooled 6 melts of about 101 atoms (starting temperature 4300 to 4500 K) at 95 to 290 K/ps, with its pressure corrected to DFT's, to 45% of their starting temperature, and then to 300 K in a few ps. VASP, in r²SCAN+rVV10 without spin, then relaxed each glass's atoms and volume at 0 K. Springs kept the hot anions from pairing. So fast a quench leaves more disorder than a real glass has, and the composition may really crystallise or unmix.", "cell": "Number 3 of 6. One cell's values scatter about the glass's.", "atoms_in_the_cell": {"Al": 3, "Hf": 25, "N": 14, "O": 50, "Sc": 11}, "structure": {"method": "A learned potential's quench, last relaxed in r²SCAN+rVV10 by our DFT code.", "cubic_cell_side_angstrom": 10.781, "positions_angstrom": {"Al": [[4.08, 10.75, 1.67], [7.93, 9.14, 2.9], [10.53, 1.71, 9.01]], "Hf": [[5.31, 2.78, 2.52], [2.94, 6.71, 10.52], [2.77, 8.07, 2.98], [6.49, 7.16, 8.52], [0.65, 6.33, 5.29], [10.29, 1.33, 6.03], [9.11, 0.73, 1.68], [9.96, 6.87, 9.16], [5.87, 4.35, 5.21], [5.86, 8.16, 5.2], [1.11, 9.39, 7.44], [8.87, 9.09, 6.46], [3.37, 6.55, 6.6], [7.27, 4.97, 0.37], [3.65, 10.74, 4.87], [3.64, 1.34, 7.63], [6.11, 8.67, 0.81], [10.52, 6.87, 1.49], [2.64, 3.59, 5.06], [10.23, 3.62, 3.8], [2.92, 2.49, 10.69], [8.89, 4.48, 7.14], [3.71, 9.95, 9.84], [8.58, 6.48, 4.18], [1.5, 0.97, 2.64]], "N": [[9.62, 5.03, 5.35], [7.85, 9.93, 1.1], [6.61, 6.13, 4.55], [9.94, 8.82, 8.19], [4.09, 4.21, 3.66], [2.49, 0.29, 0.85], [9.14, 5.77, 0.02], [0.91, 7.28, 3.45], [0.9, 2.14, 4.66], [2.15, 9.98, 3.7], [4.89, 2.52, 0.45], [0.04, 10.48, 2.11], [1.67, 7.65, 6.55], [4.01, 7.5, 4.54]], "O": [[1.89, 4.97, 6.42], [5.6, 10.29, 5.22], [9.89, 7.63, 5.41], [8.13, 3.07, 0.09], [0.64, 3.03, 9.84], [8.96, 2.38, 4.79], [3.18, 3.21, 8.48], [9.6, 2.59, 7.66], [1.27, 4.67, 3.94], [4.2, 0.99, 3.08], [3.41, 5.99, 8.55], [7.81, 8.54, 4.72], [9.22, 7.92, 2.72], [10.1, 8.3, 0.02], [5.27, 10.61, 0.3], [6.21, 5.28, 9.42], [2.75, 10.44, 6.64], [8.26, 0.33, 6.3], [10.06, 0.56, 10.36], [6.41, 4.43, 2.17], [9.25, 5.22, 2.73], [2.24, 2.76, 1.83], [4.58, 8.02, 10.01], [8.72, 10.62, 3.54], [3.56, 6.4, 1.77], [1.1, 6.43, 9.71], [4.74, 10.41, 8.24], [4.16, 9.01, 1.74], [7.48, 0.44, 9.27], [5.51, 2.05, 7.81], [2.85, 4.65, 10.72], [2.76, 0.93, 9.33], [0.55, 0.77, 7.76], [5.22, 7.27, 6.96], [4.29, 4.55, 6.38], [10.5, 5.17, 8.1], [7.02, 8.91, 7.28], [6.17, 2.56, 4.47], [0.66, 5.09, 1.36], [7.28, 8.28, 9.88], [10.19, 2.49, 2.06], [1.68, 7.96, 1.0], [10.64, 10.1, 5.72], [6.3, 6.65, 1.01], [3.56, 1.87, 5.63], [7.05, 1.56, 2.21], [6.87, 4.2, 6.95], [1.95, 9.13, 9.3], [6.32, 8.4, 2.86], [8.25, 6.4, 7.88]], "Sc": [[1.65, 4.7, 8.68], [0.84, 9.75, 0.29], [6.64, 1.46, 0.08], [0.04, 9.2, 3.84], [5.09, 4.02, 8.24], [6.57, 0.22, 7.6], [2.44, 4.72, 2.16], [7.41, 1.06, 4.48], [10.12, 3.88, 0.46], [5.38, 6.17, 2.75], [8.71, 9.71, 9.91]]}}, "density": {"method": "The volume that VASP's r²SCAN+rVV10 gave after the learned potential's quench.", "known_error": "It was 4% from the measured density (root mean square) in 45 oxide glasses and dense films.", "g_per_cm3": 8.0}, "thermal_conductivity": {"method": "Calculated by the harmonic theory of Allen and Feldman, in r²SCAN+rVV10 without spin, by our plane-wave PAW DFT code. That relaxed the cell's atoms again at its volume, to 0.003 eV/Å, and found its force constants by perturbation theory, at 500 eV and Γ. They were interpolated to 4×4×4 wavevectors, with the long-ranged forces of the Born charges. A mode's diffusivity sums its couplings to the others by the heat flux, and we gave that sum's delta function a Gaussian's standard deviation of 1.1 meV, which is four spacings of the lower half of the modes. The modes have Bose–Einstein statistics, and the structure is frozen at every temperature. Anharmonicity, the long free paths of sound waves, any electrons' heat and a film's interfaces are left out.", "known_error": "It usually reads low, and it failed its check on films. For about 55 bulk oxide glasses at room temperature, it gave a median 0.8 of the measured value, and 0.65 to 1.1 for eight in ten. About a quarter of those were measured as diffusivities, which we multiplied by our own heat capacities. For 19 oxide and nitride films the median was 0.8 too, but that range was 0.5 to 1.6, and it predicted the changes between one laboratory's films no better than assuming none. In–Zn and In–Ga–Zn oxides read 0.45 to 0.75, and no oxide of Hf or Zr could be checked. Other temperatures are nearly unchecked, and the cold values can be much lower still, as Si₃N₄'s was at 100 K.", "cautions": ["Some of these results are doubtful; see the notes after them."], "at_300_k_w_per_m_k": 0.862, "along_x_y_and_z_at_300_k_w_per_m_k": [0.917, 0.852, 0.818], "by_temperature_w_per_m_k": {"100 K": 0.415, "150 K": 0.577, "200 K": 0.702, "250 K": 0.795, "300 K": 0.862, "400 K": 0.947, "500 K": 0.994, "600 K": 1.02}, "notes_on_the_results": {"cautions": ["In this cell, some interpolated modes away from Γ are imaginary, and are left out."]}}, "dielectric_response": {"method": "Perturbation theory in r²SCAN+rVV10 by our DFT code, on a shifted 2×2×2 mesh, with the ions' part from the harmonic modes at Γ. One soft mode can dominate that part in a cell.", "known_error": "These weren't themselves checked against measurements. In 356 oxide cells both constants were a median 2% above those of a method in VASP, whose static constant erred by about 25% against measured oxides. That one was 1.6 to 1.8 times too high for five of nine films with much La or Zr, and only 0.4 to 0.6 of the four highest measured constants, those of Nb₂O₅, SrTa₂O₆, LaLuO₃ and a bismuth borate.", "electronic_dielectric_constant": 5.04, "static_dielectric_constant": 25.9, "mean_born_charges_e": {"Al": 2.85, "Hf": 4.86, "N": -3.15, "O": -2.57, "Sc": 3.87}}, "notes_on_the_results": {"remarks": ["1 of the 6 melts showed Bragg peaks at first, and ended amorphous only when cooled again, faster."]}, "run_times": ["r²SCAN+rVV10 relaxation, perturbation theory with a field and Allen–Feldman sums in our DFT code (103 atoms): 811 s on 16 vCPUs (AMD EPYC)."]}